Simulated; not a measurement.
{"formula": "Ag3IrBr2F6", "space_group": "C2/m", "property": "effective masses", "method": {"name": "r²SCAN without spin–orbit coupling or phonons, as the bare bands' conductivity masses, averaged over each edge's carriers at 300 K", "program": "The DFT code and BoltzTraP2 26.3.1", "known_error": "Our tests don't cover masses that fail their checks, or that are from a gap under 0.1 eV."}, "notes": ["Carrier masses, by BoltzTraP2 on the DFT code's bands in r²SCAN without spin–orbit coupling, whose gap is 0.06 eV. They are averaged over the carriers in all of a band edge's valleys at 300 K, with one relaxation time. The figures in these notes are only a guide, and aren't given as values.", "The remaining notes are on the crystal's structure and ground state.", "The magnetic orders were compared without spin–orbit coupling, which is strong on Ir, and can change which is lowest.", "r²SCAN can choose the wrong magnetic order, or give one to a crystal that really has none."], "caution": "Some of these results are doubtful; see the notes after them.", "structure": {"cell": {"a": 13.439, "b": 6.741, "c": 4.721, "beta": 88.87}, "sites": [["Ag", "2a", 0, 0, 0], ["Ag", "4f", 0.25, 0.25, 0.5], ["Ir", "2d", 0, 0.5, 0.5], ["Br", "4i", 0.1883, 0, 0.1323], ["F", "4i", 0.3862, 0, 0.739], ["F", "8j", 0.0653, 0.2925, 0.7076]], "relaxed_in": "r²SCAN", "starting_structure": "a calculated one from the Alexandria database"}, "values": {"electron_mass_mₑ": null, "hole_mass_mₑ": null}, "ground_state": {"method": "r²SCAN", "program": "dft", "energy_above_hull_meV_per_atom": 0, "magnetic_order": "antiferromagnetic"}, "notes_on_the_results": {"notes": ["Electrons: 2.69 mₑ along b, 8.43 at 11° from c and 27.5 at 11° from the normal to the bc plane, with a harmonic mean of 5.69. Their density-of-states mass, with all bands and valleys, is 6.51 mₑ. At the edge's own wavevector, the next band of its spin lies 0.12 eV higher. Among the states within 0.1 eV of the edge, that vertical distance falls to about 0.02 eV.", "Holes: 0.68 mₑ at 20° from [101], 1.10 along b and 1.16 at 32° from [10−1], with a harmonic mean of 0.93. Their density-of-states mass, with all bands and valleys, is 1.10 mₑ. At the edge's own wavevector, the next band of its spin lies 0.26 eV lower. Among the states within 0.1 eV of the edge, that vertical distance falls to about 0.14 eV.", "The magnetic cell is twice as large as the crystal's primitive cell. That folds the bands, so the next band can be the same one, brought from another wavevector.", "With a gap under 0.1 eV the masses are unsure, since a slight error in the levels could close it, or change a light mass greatly.", "The remaining notes are on the crystal's structure and ground state.", "Without a U, the gap in r²SCAN of a compound with moments on an open d shell can be several times too narrow."]}, "run_times": {"this_property": ["r²SCAN single point with band energies, 5 runs (24 atoms, 216 k-points, spin-polarised): from 33 s (bands at 44 k-points) to 4.2 min (bands at 320 k-points) on 16 vCPUs, summing to 9.9 min.", "BoltzTraP2, band interpolation and Boltzmann transport (24 atoms, 14 bands, 519 irreducible k-points): 5 s on 4 vCPUs (AMD EPYC).", "Together these used 2.7 vCPU-hours."]}}